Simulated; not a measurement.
{"formula": "Ca2LaNbO6", "space_group": "Pc", "property": "point defect", "of": {"defect": "Ca vacancy", "site": ["Ca", "2a", 0.2284, 0.2478, 0.7461]}, "method": {"name": "r²SCAN supercell at one k-point, searched from several starting structures in PBEsol, corrected for its size, and set against HSE06's band edges", "program": "VASP 6.6.1, with our DFT code for the band edges and the permittivity, and pydefect 0.10.1 for the correction", "known_error": "This sort of defect wasn't checked systematically, but donors' levels deeper than 0.1 eV were 0.4 eV from measured ones on average, and anion vacancies' 0.6 eV, and localised holes were up to 0.8 eV too deep; formation energies were 0.5 eV off for Schottky and Frenkel pairs, nearly all in halides, and a like calculation of neutral oxygen vacancies was 0.8 eV off."}, "notes": ["At a charge of 0 or above, the vacancy's holes can bond the anions around it in many ways. So further starting structures brought those anions together, or moved one towards the empty site. The most promising new structures, if any, were also relaxed in r²SCAN, and count where it finds them clearly lower. A still lower one isn't ruled out.", "Only the nearest neighbours are listed, so longer bonds may be left out. In such a compound of Nb, HSE06's gap may be too wide as well as too narrow, and the levels' depths err with it. The edges' error also passes into the formation energies of charged states, and of those with a shallow or localised carrier.", "The remaining notes are on the crystal's structure and ground state.", "In a wide-gap oxide of Ti, V, Nb, Ta, Mo or W, the gap in r²SCAN is typically 0 to 15% below the measured edge of absorption, by our tests."], "caution": "Some of these results are doubtful; see the notes after them.", "structure": {"cell": {"a": 5.658, "b": 5.903, "c": 9.924, "beta": 124.66}, "sites": [["Ca", "2a", 0, 0.1942, 0], ["Ca", "2a", 0.2284, 0.2478, 0.7461], ["La", "2a", 0.461, 0.3036, 0.4913], ["Nb", "2a", 0.7265, 0.2474, 0.2437], ["O", "2a", 0.0674, 0.0676, 0.2998], ["O", "2a", 0.3893, 0.4273, 0.1934], ["O", "2a", 0.4823, 0.0314, 0.6762], ["O", "2a", 0.617, 0.2978, 0.0165], ["O", "2a", 0.8454, 0.1949, 0.4751], ["O", "2a", 0.9694, 0.4706, 0.8139]], "relaxed_in": "r²SCAN", "starting_structure": "a guess, made by putting other elements into another crystal's structure, and relaxing or resizing it with learned potentials"}, "values": {"host_band_gap_eV": 5.1, "stable_charges": [4, 2, -1, -2], "further_charges_may_be_stable": true, "transition_levels": [{"charges": "+4/+2", "above_valence_band_eV": null, "below_conduction_band_eV": null}, {"charges": "+2/-1", "above_valence_band_eV": null, "below_conduction_band_eV": null}, {"charges": "-1/-2", "above_valence_band_eV": 1.19, "below_conduction_band_eV": 3.91, "kind": "hole localised at the defect"}], "formation_energy_with_fermi_level_at_valence_band_top_eV": {"+4": null, "+3": null, "+2": null, "+1": null, "0": null, "-1": 4.69, "-2": 5.88}, "formation_energy_with_fermi_level_in_mid_gap_eV": 0.77, "growth_for_these_energies": {"favours_the_defect": "most", "chemical_potentials_from_elements_at_0_K_eV": {"Ca": -5.41}, "in_equilibrium_with": ["O₂ gas at 1000 K and 1 bar", "solid Ca₄Nb₂O₉ from the Materials Project", "solid La₃NbO₇ from the Materials Project"]}, "opposite_growth": {"chemical_potentials_from_elements_at_0_K_eV": {"Ca": -1.94}, "in_equilibrium_with": ["solid CaO from the Materials Project", "solid La₃NbO₇ from the Materials Project", "solid CaNb₂O₄ from the Materials Project"], "adds_to_formation_energy_eV": 3.47}, "unpaired_electrons": {"+4": 0, "+2": null, "-1": 1, "-2": 0}}, "ground_state": {"method": "r²SCAN", "program": "our DFT code", "energy_above_hull_meV_per_atom": 0, "magnetic_order": "none"}, "notes_on_the_results": {"notes": ["Charges from +4 to −2 were calculated, in a supercell of 80 atoms whose images lie 11.3 Å apart. There, at one mean-value k-point, away from Γ, VASP relaxed 66 defect structures with PBEsol, and then, with r²SCAN, the best at each charge that the defect held. A relaxation stops, often at its first step in the second functional, once it is predicted to gain under 4 meV more in the first or 8 meV in the second, and that gain is counted. One that runs out of steps may have up to 50 meV left. The size correction (after Kumagai and Oba) uses a static permittivity of 25 to 46 by axis. Of two sites it is on the one that is lowest at a charge of −2, by 0.19 eV in PBEsol. Its other charges were started only there, and on another site its levels may differ.", "Aligned by the mean electrostatic potential, HSE06's valence-band top lies 0.72 eV below r²SCAN's, and its conduction-band bottom 0.42 eV above r²SCAN's, whose gap is 3.96 eV with the supercell's settings. Unless it is said below, a deep level stays put while those edges move, so its depth changes by that edge's shift.", "A charge between +4 and +2 may be stable too. A charge between +2 and −1 may be stable too. At the level (−1/−2) the hole is localised on a pair of O that were 2.81 Å apart. Its energy is taken from the orbital that it empties, in the distorted cell with that orbital filled, since r²SCAN would spread it out, and moves with the valence-band top from r²SCAN to HSE06.", "At a charge of −2, its 6 nearest O (at first 2.27 to 2.33 Å away) move about 0.1 Å outwards. At a charge of +2, one O atom nearby moves 2.0 Å, and then has 2 O at 1.47 Å. At a charge of +4, one O atom nearby moves 2.1 Å, into the empty site, and then has 2 O at 1.44 Å, while one other O atom moves 1.5 Å towards the site, and 4 atoms have between them formed 3 O–O bonds of 1.43 to 1.46 Å. At a charge of −1 the defect has the localised hole. It is shared by two O, which close from 2.81 to 2.35 Å and hold 48% and 41% of its orbital.", "At a charge of 0 it or the atoms near it can rearrange, but the best such structure that was found misses being stable by 0.21 eV where it comes nearest: one O atom nearby moves 1.2 Å, and then has 1 O at 1.49 Å.", "Where this defect's charge is +4, +3, +2 or +1, an atom has left its site, or a carrier lies some way off, so the defect has no clear centre. The size correction's point charge is then put at whichever of several places, among the defect's parts, makes the correction largest. One point charge describes so extended a defect only roughly, so those energies and their levels are less sure.", "With the Fermi level at the conduction-band bottom, La on Ca's site and a distant vacancy of La together cost 0.6 eV less, so there this vacancy may turn into such a pair. By this method a hole also traps itself in the perfect crystal, by 0.72 eV, so no more than the rest of its depth binds it to the defect.", "O₂ is taken as no richer than at 1000 K and 1 bar, and all else is at 0 K. With the Fermi level near enough to the valence-band top, or near enough to the conduction-band bottom, its energy is below zero, so it would form until it had pushed the Fermi level back.", "Separate calculations, on this crystal or similar ones, suggest that, at a charge of +3, +2, +1 or 0, the vacancy may have a lower structure than this search found, in which an atom of another element has left its own site for the empty one. So the values that this is estimated to change most aren't given, and others may be off by some tenths of an eV. The other values and notes are for the structures that were found, which may persist behind a barrier that wasn't calculated.", "At one or more charges, the potentials at the distant atoms, on which the correction for the supercell's size is aligned, disagree among themselves. So that correction is unusually uncertain there, and the values that it's likeliest to spoil aren't given."]}, "run_times": {"this_property": ["Our DFT code, r²SCAN single point (20 atoms, 36 k-points): 14 s on 4 vCPUs (AMD EPYC).", "Our DFT code, HSE06 single point with band energies (20 atoms, 24 k-points, bands at 3 k-points): 99 s on 16 vCPUs (AMD EPYC).", "Our DFT code, r²SCAN single point with band energies (20 atoms, 80 k-points, bands at 4 k-points): 27 s on 4 vCPUs (AMD EPYC).", "Our DFT code, r²SCAN DFPT Γ-point phonons, permittivity and Born charges with their ground state (20 atoms, 36 k-points, further k-points of its own for the field's response): 48 s on 16 vCPUs (AMD EPYC).", "pydefect, finite-size charge corrections, 64 runs: 2 to 5 s each on 4 vCPUs, summing to 3.1 min.", "Its runs, timed or not, include those on the perfect crystal, and any on an element, but not those behind its hull of competing phases."]}}